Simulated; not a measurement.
{"formula": "Ti4SbN2S", "space_group": "P-6m2", "property": "Mössbauer parameters", "of": {"nucleus": "121Sb"}, "method": {"name": "r²SCAN", "program": "dft", "known_error": "In our tests its isomer shifts missed 16 measured ones by 0.5 mm/s on average, and its quadrupole couplings missed 83 measured ones of various elements, three of them Sb's, by 10% in the median."}, "notes": ["The parameters are for atoms at rest. Velocities are for the γ ray of 37.13 keV. The coupling is eQVzz, for the ground level's tabulated quadrupole moment Q of −543 mb (Stone, IAEA, INDC(NDS)-0833, 2021).", "The isomer shift is against InSb, from the density at the nucleus by a straight line that is fitted to the measured shifts of 16 sites. In our tests that line put InSb itself at +0.47 mm/s, and not at zero. How well it ranks similar crystals hasn't been tested.", "Spin–orbit coupling is left out, which can move the gradients at and beside Sb. In our tests it moved some heavy elements' by next to nothing, and Bi's in Bi₂Se₃ by over half."], "values": {"sites": {"Sb": {"isomer_shift_mm_per_s": 0.33, "quadrupole_coupling_mm_per_s": 8.75, "Vzz_1e21_V_per_m2": -20.0, "asymmetry": 0, "Vzz_axis": "along c"}}}, "structure": {"cell": {"a": 3.226, "c": 11.811}, "sites": [["Ti", "2g", 0, 0, 0.3557], ["Ti", "2h", "1/3", "2/3", 0.1827], ["Sb", "1a", 0, 0, 0], ["N", "2i", "2/3", "1/3", 0.2683], ["S", "1d", "1/3", "2/3", 0.5]], "relaxed_in": "r²SCAN", "starting_structure": "a calculated one from the Open Quantum Materials Database"}, "ground_state": {"method": "r²SCAN", "program": "dft", "energy_above_hull_meV_per_atom": 69, "magnetic_order": "none"}, "notes_on_the_results": {"notes": ["By Löwdin's projections, Sb's valence shell holds 1.61 s and 3.66 p electrons, of which the p orbital along the axis of Vzz holds 1.38 electrons, and the two across it 1.14 each on average. These counts move charge from anions to cations, so they compare only between sites with like neighbours, and to about 0.03 electron. In our tests such counts followed large changes of a gradient, but not always those of about 10%. In a few test crystals an s electron was worth about −19 mm/s of shift, and a p electron +1."]}, "run_times": {"this_property": ["r²SCAN single point with electric field gradients (8 atoms, 4,375 k-points): 14 s on 16 vCPUs (AMD EPYC).", "r²SCAN single point with electric field gradients (8 atoms, 2,400 k-points): 25 s on 4 vCPUs (AMD EPYC).", "r²SCAN single point (8 atoms, 1,125 k-points): 27 s on 4 vCPUs (AMD EPYC).", "Together these used 7.2 vCPU-minutes."]}}